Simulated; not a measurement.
{"fragment": "CHCN", "formula": "C2HN", "face": "θ-CuAl₂(101)", "about": "Part of a network of reactions for the thermal atomic layer deposition of CuAl2 on itself. The slab was cut from the crystal at rev-vdW-DF2's lattice (a = 6.044, c = 4.870 Å), and is 6.3 Å thick, with its lowest 42% of atoms held and Al and Cu outermost. In rev-vdW-DF2 its surface energy is 20% above that of the lowest face that was tried, (001), at chemical potentials midway between those of the film's equilibria with its two neighbouring solids. In rev-vdW-DF2's tests of this slab with Cl, CO and an adatom, a finer k-mesh than the energies' moved an energy of adsorption by up to 0.03 eV (2.5%), a wider cell (where the site was the same) by 0.01 eV (1.1%), and more held layers by 0.11 eV (10.4%), where the percentages are of those energies' mean size. By rev-vdW-DF2's static energies this ending would take up more Al even at the film's Al-poor limit, so a lone fragment here binds to a face that would probably be partly covered. The film is taken to be this form of the crystal, though it may grow in another, or be amorphous.", "method": "Plane-wave PAW DFT. rev-vdW-DF2 made the structures and vibrations, from starts that learned potentials proposed, and r²SCAN+rVV10, optB88-vdW and RPBE are single points on those structures. optB88-vdW is close kin to rev-vdW-DF2, so their agreement shows little, and RPBE has no dispersion, so it binds large fragments too weakly. A star marks what is adsorbed. Each fragment is alone in its cell on a clean face, where a film that grows is crowded and rough. Energies are electronic, with no zero-point energy unless they say so. The slab is Al48Cu24, with its lowest 30 atoms held, in a cell of 1.41 nm² by 22.5 Å, with a dipole correction. Its k-mesh is 2×2 shifted for structures and 3×3 shifted for energies, which are extrapolated from a Gaussian smearing of 0.2 eV. Each energy had a search for lower electronic states. rev-vdW-DF2's also tested for a magnet, and the other methods have spin only where it found one. Free molecules and solids were relaxed in rev-vdW-DF2 too, in cells and meshes of their own, and each method has one cutoff for them and the slab. Atoms count as bonded within 1.22 times the sum of their covalent radii plus 0.1 Å, and hollows of different stacking aren't told apart. Wavenumbers are with the slab held still, so by the reduced mass the stretch of a bond to one of its atoms is too low, by up to about half where that atom is much the lighter.", "search": "The learned potential PET-MAD relaxed 112 starts, which were made by docking it at random sites. It then tried 64 changes to the lowest. Another learned potential relaxed 144 more starts. DFT relaxed 2 of the proposed structures.", "known_errors": ["Against 9 binding energies of H, O and small molecules on Ru, Rh and Ir, derived from measurements, the mean absolute error was 0.33 eV (29% of the mean size) in rev-vdW-DF2, 0.49 (43%) in r²SCAN+rVV10, 0.33 (29%) in optB88-vdW and 0.29 (25%) in RPBE. In rev-vdW-DF2, all of them were too strong. RPBE's error is mostly that of NH₃ and two alkanes, which it binds too weakly or not at all. In rev-vdW-DF2, 7 differences between them of over 0.2 eV (0.61 on average) were 25% off, and 100% had the right sign. So rev-vdW-DF2 missed our pass mark (0.2 eV and 25%, with differences under 50% off and 85% right in sign). Trends between faces are barely tested. No measured case had a halogen, a precursor or a large ligand, or was on Mo or a compound.", "A random 75 early fragments were searched again, about three times as hard and from another seed. In rev-vdW-DF2 that found a state over 0.1 eV lower (3% of a mean formation energy) in 6 of them, by at most 0.8 eV. The larger ones among them had had about 50 to 65 starts on PET-MAD, where later ones have 112."], "first_starts_that_became_something_else_on_PET-MAD": {"cyclo[CCHN]*": 1}, "formation_energy_eV": {"reaction": "2 CH4(g) + NH3(g) → CHCN* + 5 H2(g)", "rev-vdW-DF2": 3.03, "r²SCAN+rVV10": 3.36, "optB88-vdW": 2.88, "RPBE": 3.77, "range": "0.89 eV, 27% of their mean size (0.48 eV without RPBE)", "signs": "agree"}, "in_rev-vdW-DF2": {"bonded": "C to 1 Al and 1 Cu; N to 1 Al", "bonds_to_the_slab_Å": {"C1–Al(s)": [2.02], "C1–Cu(s)": [2.1], "N4–Al(s)": [1.91]}, "own_bonds_Å": {"C1–H2": 1.09, "C1–C3": 1.36, "C3–N4": 1.2}, "bader_charge_e": -1.4, "bader_charges_e": {"C1": -0.65, "H2": 0.08, "C3": 0.73, "N4": -1.56}, "work_function_eV": {"clean": 4.6, "with_it": 4.51}, "d_band_centre_of_the_bonded_atoms_when_clean_eV": -3.3, "largest_move_of_a_slab_atom_Å": 0.36, "poses_and_their_eV_above_it_on_the_structures_mesh": [["C to 1 Al and 1 Cu; N to 1 Al", 0.0], ["C to 1 Al and 1 Cu; N to 1 Al", 0.31]], "structure_Å": "C1 0.00 0.00 1.39; H2 0.60 0.27 2.27; C3 -1.05 -0.85 1.56; N4 -2.00 -1.58 1.52; Cu(s) 1.09 -0.78 -0.22; Al(s) -0.42 1.39 -0.02; Al(s) -3.11 -2.27 0.13"}, "run_times": ["a search for a fragment's poses with the learned potential PET-MAD (76 atoms): 838 s on 16 vCPUs (Intel Xeon).", "relaxations with a learned potential, and not DFT (76 atoms): 7 s on one shared H100.", "rev-vdW-DF2 relaxation of a slab, 3 runs (72 to 76 atoms): 48 to 89 s each on 16 vCPUs (AMD EPYC, Intel Xeon).", "rev-vdW-DF2 single point on a slab, with a search for lower electronic states, 3 runs (72 to 76 atoms): 18 to 276 s each on 16 vCPUs (AMD EPYC, Intel Xeon).", "r²SCAN+rVV10 single point on a slab, with a search for lower electronic states, 2 runs (72 to 76 atoms): 152 to 174 s each on 16 vCPUs (Intel Xeon).", "optB88-vdW single point on a slab, with a search for lower electronic states, 2 runs (72 to 76 atoms): 28 to 74 s each on 16 vCPUs (AMD EPYC).", "RPBE single point on a slab, with a search for lower electronic states, 2 runs (72 to 76 atoms): 21 to 34 s each on 16 vCPUs (AMD EPYC).", "rev-vdW-DF2 force constants of an adsorbate by finite differences in the DFT code (76 atoms): 267 s on 16 vCPUs (AMD EPYC)."]}